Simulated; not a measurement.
{"material": "amorphous Ge₂₄Se₂₉Te₂₇S₂₀", "family": "selector and phase-change alloys", "design": {"base": "Ge", "second": "Te", "second_percent": 27, "third": "S", "third_percent": 20, "fourth": "Se", "fourth_percent": 29}, "nominal_atomic_percent": {"Ge": 24.0, "S": 20.0, "Se": 29.0, "Te": 27.0}, "method": "One cell of this glass, which learned potentials quenched from the melt and DFT then relaxed. One cell's values scatter about the glass's. The melts were cooled under a load, which was chosen to bring six trial glasses near their measured densities. So fast a quench leaves more disorder than a real glass has, and the composition may really crystallise or unmix. VASP then calculated the cells in r²SCAN+rVV10 at one k-point, without spin. A cell counts as relaxed if no force is over 0.15 eV/Å. A learned potential proposes how the ions follow a strain or a field, and directions in which it slides are pinned. That can leave one cell's modulus a fifth too high. The moduli are Voigt's averages, an upper bound. Neighbours are counted within 0.4 Å of the sum of their covalent radii but not across four-membered rings, and their means are over the atoms. The mean bond length averages each kind of bond's median. The formation energy is from the elements' crystals and molecules, whose runs had their own cutoff and k-meshes, with no correction. The electrons' responses are plain r²SCAN's. The spectrum is of independent electrons on a finer mesh, with the empty bands raised by HSE06's shift. Tauc's line is fitted where α is 100,000 to 400,000 per cm. The index is at 1550 nm, from that spectrum alone. The index leaves out the defects' absorption, below the Tauc gap or under 0.25 eV in r²SCAN. A nearly gapless cell's index can be a fifth from the others'.", "check_against_measurements": {"summary": "Against measurements on chalcogenide films and glasses, this method's mean error, and its root-mean-square error in a change, were: density 3% low and 4% (32 cases, and 1 with no value); Young's modulus 14% low and 20% (32 cases); index 7% high and 11% (18 cases); dielectric constant κ 4% high and 24% (8 cases, and 2 with no value); Tauc gap 22% low and 29% (27 cases). Over amorphous materials of all sorts, they were 1% high and 2% for 50 bond lengths, and 1% high and 13% for 53 coordination numbers. Between like materials the Tauc gap did no better than predicting no change. There were too few cases to judge dielectric constant κ. No formation energy or thermal conductivity was compared.", "properties": {"density": {"bar": "met", "least_change_taken_as_resolved": "10%"}, "Young's modulus": {"bar": "missed, with an error in a change of 20%, against a bar of 13% and 44% for predicting no change", "least_change_taken_as_resolved": "22%"}, "refractive index": {"bar": "missed, with an error in a change of 11%, against a bar of 3.5% and 22% for predicting no change", "least_change_taken_as_resolved": "13%"}, "mean bond length": {"bar": "missed, with an error in a change of 2.7% among films, against a bar of 2% and 22% for predicting no change", "least_change_taken_as_resolved": "4%"}, "mean coordination number": {"bar": "missed, with an error in a change of 13% (15% among films), against a bar of 10% and 69% for predicting no change", "least_change_taken_as_resolved": "17%"}}, "failed": {"Tauc gap, between like materials": "an error in a change of 29%, against a bar of 9% and 24% for predicting no change"}}, "atoms_in_the_cell": {"Ge": 24, "S": 20, "Se": 29, "Te": 27}, "density_g_per_cm3": 4.264, "youngs_modulus_gpa": 14.321, "mean_coordination": 2.48, "mean_bond_length_angstrom": 2.422, "formation_energy_ev_per_atom": -0.132, "static_dielectric_constant": 10.989, "refractive_index": 2.755, "tauc_gap_ev": 1.182, "bulk_modulus_gpa": 11.582, "shear_modulus_gpa": 5.534, "electronic_dielectric_constant": 7.353, "hse06_gap_between_levels_at_gamma_ev": 0.88, "failures": [], "structure_from_the_learned_potential": {"cubic_cell_side_angstrom": 14.512, "positions_angstrom": {"Ge": [[13.082, 2.155, 10.454], [3.123, 3.811, 14.013], [13.186, 3.514, 7.045], [3.999, 6.79, 1.0], [0.064, 8.34, 9.937], [12.815, 0.443, 13.472], [7.056, 5.99, 13.946], [14.16, 7.177, 13.124], [9.493, 3.908, 7.668], [4.17, 1.394, 1.733], [14.102, 3.587, 13.493], [4.7, 0.796, 12.899], [2.817, 8.797, 7.71], [4.102, 5.577, 8.536], [7.791, 4.323, 11.185], [9.921, 6.796, 0.961], [7.226, 14.391, 2.536], [4.324, 12.875, 3.304], [10.861, 10.076, 1.558], [9.345, 8.258, 4.294], [5.979, 3.359, 6.908], [4.66, 2.375, 9.851], [11.465, 5.988, 5.617], [0.836, 11.515, 8.759]], "S": [[4.621, 1.765, 7.718], [3.886, 0.541, 3.753], [2.831, 11.009, 7.897], [12.705, 3.899, 11.787], [5.061, 3.002, 13.238], [9.329, 5.55, 6.184], [11.747, 8.028, 1.091], [6.367, 1.809, 1.688], [6.267, 5.166, 8.199], [5.892, 5.645, 1.316], [3.144, 5.995, 13.614], [2.891, 3.26, 1.664], [7.984, 2.416, 6.968], [13.389, 2.05, 0.431], [1.571, 3.0, 12.661], [0.726, 7.988, 7.81], [14.033, 5.492, 0.127], [9.29, 14.402, 1.73], [3.48, 4.236, 10.22], [12.757, 5.67, 7.392]], "Se": [[11.605, 8.274, 5.078], [6.108, 11.91, 12.952], [6.064, 12.537, 1.712], [0.996, 13.882, 8.787], [8.808, 9.954, 2.751], [3.913, 8.59, 5.616], [9.962, 11.143, 14.13], [8.418, 7.89, 14.03], [11.159, 2.287, 7.102], [0.639, 10.483, 10.899], [3.274, 14.485, 0.05], [10.697, 4.755, 14.459], [6.991, 2.208, 10.509], [0.125, 2.792, 8.744], [13.362, 12.907, 14.48], [3.555, 0.554, 10.845], [11.951, 7.767, 12.299], [4.154, 7.812, 9.384], [12.562, 11.085, 2.699], [4.57, 9.065, 0.662], [0.982, 6.628, 11.252], [6.23, 6.053, 11.711], [2.392, 11.909, 2.34], [9.687, 4.94, 9.854], [12.017, 4.505, 3.8], [14.198, 0.406, 11.545], [12.221, 8.002, 9.956], [6.787, 14.144, 12.734], [9.11, 6.142, 3.099]], "Te": [[7.125, 11.992, 9.063], [12.111, 11.424, 12.826], [2.881, 9.673, 13.342], [10.76, 12.323, 4.738], [10.035, 1.718, 3.177], [1.676, 14.231, 6.353], [10.288, 0.615, 12.804], [7.6, 9.032, 6.083], [14.154, 3.345, 4.636], [4.818, 4.312, 4.802], [8.514, 8.02, 8.444], [11.897, 13.184, 8.793], [0.717, 13.821, 2.65], [8.485, 3.714, 13.815], [13.169, 10.973, 7.432], [10.636, 1.197, 10.108], [9.168, 10.321, 9.796], [7.16, 14.309, 5.189], [5.442, 12.165, 5.526], [12.155, 0.147, 4.33], [0.509, 9.181, 0.094], [5.02, 11.265, 10.741], [1.956, 8.691, 3.961], [14.363, 12.53, 5.065], [9.608, 13.366, 7.146], [2.686, 4.945, 6.434], [2.287, 6.224, 2.915]]}}, "structure_relaxed_by_dft": {"cubic_cell_side_angstrom": 14.678, "positions_angstrom": {"Ge": [[13.213, 2.207, 10.542], [3.082, 3.846, 14.217], [13.348, 3.536, 7.155], [4.138, 6.795, 0.994], [0.116, 8.352, 10.004], [12.811, 0.61, 13.586], [7.231, 6.03, 14.11], [14.395, 7.319, 13.28], [9.673, 3.851, 7.722], [4.006, 1.387, 1.81], [14.24, 3.718, 13.572], [4.599, 0.821, 13.169], [2.854, 8.747, 7.775], [4.258, 5.601, 8.695], [7.973, 4.332, 11.306], [10.104, 6.902, 0.944], [7.026, 14.462, 2.524], [4.106, 13.071, 3.583], [11.096, 10.183, 1.588], [9.492, 8.323, 4.312], [6.14, 3.331, 7.103], [4.782, 2.412, 10.09], [11.545, 5.981, 5.714], [0.849, 11.497, 8.707]], "S": [[4.789, 1.767, 7.965], [3.703, 0.604, 3.873], [2.823, 10.968, 7.781], [12.863, 4.01, 11.832], [5.025, 3.014, 13.484], [9.413, 5.373, 6.112], [11.94, 8.112, 1.161], [6.2, 1.758, 1.725], [6.431, 5.171, 8.378], [6.018, 5.589, 1.263], [3.164, 6.03, 13.807], [2.797, 3.3, 1.708], [8.127, 2.322, 7.205], [13.43, 2.236, 0.348], [1.556, 3.081, 12.796], [0.788, 7.851, 7.89], [14.187, 5.595, 0.082], [9.014, 14.481, 1.501], [3.61, 4.288, 10.405], [12.705, 5.645, 7.592]], "Se": [[11.69, 8.288, 5.24], [5.852, 12.135, 13.174], [5.711, 12.638, 1.851], [1.089, 13.845, 9.01], [9.112, 10.178, 2.92], [4.068, 8.434, 5.764], [10.101, 11.142, 14.312], [8.539, 7.984, 14.225], [11.355, 2.251, 7.057], [0.76, 10.484, 10.887], [3.081, 14.674, 0.112], [10.91, 4.925, 14.516], [7.086, 2.207, 10.802], [0.116, 2.727, 8.822], [13.105, 13.354, 0.206], [3.592, 0.599, 11.032], [12.253, 8.107, 12.448], [4.216, 7.851, 9.509], [12.924, 11.146, 2.561], [4.685, 9.063, 0.629], [1.07, 6.728, 11.44], [6.402, 6.048, 11.866], [2.056, 12.022, 2.949], [9.843, 4.91, 9.919], [12.295, 4.626, 3.864], [14.283, 0.471, 11.735], [12.451, 7.919, 10.106], [6.673, 14.315, 13.134], [9.245, 6.236, 3.062]], "Te": [[7.441, 12.056, 9.252], [12.306, 11.642, 13.188], [3.006, 9.591, 13.429], [11.261, 12.964, 4.354], [9.713, 1.868, 2.529], [2.042, 14.514, 6.744], [10.347, 0.839, 12.707], [7.637, 8.866, 6.069], [14.476, 3.666, 4.823], [4.978, 4.27, 4.973], [8.583, 8.033, 8.468], [12.138, 13.086, 8.522], [0.455, 14.036, 2.972], [8.717, 3.788, 13.935], [13.388, 10.765, 7.45], [10.858, 1.18, 9.98], [9.507, 10.312, 9.702], [7.22, 14.525, 5.163], [5.481, 12.445, 5.704], [12.078, 0.864, 3.814], [0.592, 9.366, 0.011], [5.238, 11.446, 10.781], [2.23, 8.737, 4.014], [14.238, 13.91, 5.546], [9.897, 13.326, 6.869], [2.854, 4.882, 6.599], [2.463, 6.255, 2.94]]}}, "run_times": ["melt and quench on a learned NEP in LAMMPS, and an anneal on PET-MAD-S 1.6, 6 runs (100 atoms): 1,181 to 1,398 s each on 4 vCPUs (AMD EPYC).", "r²SCAN+rVV10 relaxation in VASP, 6 runs (100 atoms): 699 to 1,874 s each on 16 vCPUs (AMD EPYC, Intel Xeon).", "r²SCAN response to a field in VASP, 3 runs (100 atoms): 1,752 to 4,318 s each on 16 vCPUs (AMD EPYC, Intel Xeon).", "r²SCAN+rVV10 force constants in VASP, 3 runs (100 atoms): 894 to 2,289 s each on 16 vCPUs (AMD EPYC).", "r²SCAN+rVV10 elastic constants in VASP, 6 runs (100 atoms): 812 to 1,559 s each on 16 vCPUs (AMD EPYC, Intel Xeon).", "HSE06 levels in VASP, 4 runs (100 atoms): 222 to 351 s each on 16 vCPUs (AMD EPYC, Intel Xeon).", "r²SCAN optical spectrum in VASP, 4 runs (100 atoms): 404 to 1,103 s each on 16 vCPUs (AMD EPYC, Intel Xeon).", "r²SCAN response to a field in VASP, with no result: 17,619 s on 16 vCPUs (AMD EPYC)."]}